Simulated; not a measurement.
{"formula": "CoMnAsO6", "space_group": "C2/c", "property": "a calculation that gave no result", "of": {"calculation": "magnetocrystalline anisotropy", "settings": {"functional": "r2SCAN", "self-consistent": false}}, "method": {"name": "magnetocrystalline anisotropy, for the crystal as relaxed in r²SCAN+U (U = 2.3 eV on Co and 1.7 eV on Mn)", "program": "dft"}, "notes": ["The remaining notes are on the crystal's structure and ground state.", "The crystal's structure is within 0.1 Å of space group P-31c.", "In our tests on oxides, the gap in r²SCAN with a U missed measured ones by 0.5 eV on average, and was about as often too wide as too narrow.", "r²SCAN+U can choose the wrong magnetic order, or give one to a crystal that really has none.", "With a U, an order of the d orbitals can distort a crystal far more than it really does."], "structure": {"cell": {"a": 4.759, "b": 8.341, "c": 8.634, "beta": 90.55}, "sites": [["Co", "4a", 0, 0, 0], ["Mn", "4e", 0, 0.3359, 0.25], ["As", "4e", 0, 0.6687, 0.25], ["O", "8f", 0.1525, 0.494, 0.8672], ["O", "8f", 0.171, 0.1767, 0.8669], ["O", "8f", 0.1829, 0.1746, 0.3659]], "relaxed_in": "r²SCAN+U (U = 2.3 eV on Co and 1.7 eV on Mn)", "starting_structure": "a calculated one from the Alexandria database"}, "ground_state": {"method": "r²SCAN+U", "program": "dft", "energy_above_hull_meV_per_atom": 52, "magnetic_order": "antiferromagnetic", "kind_of_order_is_decided_in_this_method": false}, "notes_on_the_results": {"notes": ["The anisotropy is not settled, since the spins' response to spin–orbit coupling comes out unstable. An unstable response may be the method's fault, or the calculated collinear order may be no minimum.", "The remaining notes are on the crystal's structure and ground state.", "The crystal's relaxation began in space group P-31c with 18 atoms in the primitive cell, and didn't keep that symmetry."]}, "run_times": {"this_calculation": ["r²SCAN single point with force-theorem magnetic anisotropy, stopped by an error, 3 runs (36 atoms, 54 k-points, spin-polarised): 78 s to 3.1 min each on 16 vCPUs (AMD EPYC), summing to 5.9 min."]}}